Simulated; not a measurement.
{"formula": "CsPaPt2Sb2", "space_group": "P-3m1", "property": "optical response and colour of a metal", "method": {"name": "r²SCAN+rVV10", "program": "dft", "known_error": "In our tests on 21 metals, its reflectance near 633 nm missed the measured one by 4 percentage points in the median, but by 19 to 28 in copper, TiN and AuAl₂, and in an earlier test by 38 in VN."}, "notes": ["The spectrum is that of independent particles, without local fields or spin–orbit coupling. The free electrons' damping isn't calculated, but taken as 0.1 eV. The transitions between bands are smeared by 0.1 eV, and their lifetimes, which would smooth peaks and dips, are left out.", "A reflectance is a flat surface's at normal incidence, and the colour is that of its mirror reflection in daylight. They and ε are means over polarisations. The film is free-standing and has that mean ε, and the sunlight is AM1.5G. The sphere is far smaller than the wavelength, and a value for a range is a mean over photon energy. The dip is the lowest clear local minimum from 390 to 750 nm, and its place is only rough.", "Correlation, which makes the electrons of a narrow f band heavier, is left out, so the real plasma energies are probably lower. r²SCAN+rVV10 misplaces the f levels of Pa, so the transitions from or to them are unreliable.", "The lowest plasmon is taken as the first energy at which ε₁ rises through zero with an ε₂ under 2, or under 5 if that zero is sharp. The strongest peak of energy loss can lie far higher. Over 8 eV ε₁ often grazes zero, so the plasmon can be many eV wide, and another zero could have counted. Its energy hasn't been tested against measurement.", "The remaining notes are on the crystal's structure and ground state.", "Few compounds of Pa have been made, so a missing competing phase is likelier than usual.", "DFT can miss strong correlation in the 5f bands of protactinium, so the real states at the Fermi level may be quite different."], "structure": {"cell": {"a": 4.414, "c": 10.196}, "sites": [["Cs", "1a", 0, 0, 0], ["Pa", "1b", 0, 0, 0.5], ["Pt", "2d", "1/3", "2/3", 0.3474], ["Sb", "2d", "1/3", "2/3", 0.7217]], "relaxed_in": "r²SCAN+rVV10", "starting_structure": "a calculated one from the Alexandria database"}, "values": {"unscreened_plasma_energy_of_free_electrons_eV": 1.34, "least_unscreened_plasma_energy_over_polarisations_eV": 0.75, "polarisation_of_plasmon_and_onset": "across c", "lowest_plasmon_eV": 11.36, "interband_onset_eV": null, "reflectance_percent": {"450 nm": 35, "550 nm": 40, "633 nm": 40, "650 nm": 39}, "permittivity_at_633_nm": {"ε1": 9.3, "ε2": 11}, "dip_in_reflectance": {"wavelength_nm": 450, "reflectance_percent": 35}, "interband_ε2": {"0.5 eV": 3.4, "0.75 eV": 7.5, "1 eV": 17, "1.25 eV": 19, "1.5 eV": 12, "2 eV": 12, "3 eV": 9.6, "5 eV": 8.3}, "colour_CIELAB": {"L*": 69, "a*": -2, "b*": 5, "C*": 5}, "sunlight_absorbed_by_an_opaque_piece_percent": 59, "daylight_through_a_10_nm_film_percent": 34, "width_of_hyperbolic_range_eV": 0.0, "absorption_of_a_small_sphere_in_water_um2_per_um3": {"400 to 700 nm": 13, "700 to 1350 nm": 4.8}, "mean_interband_ε2_from_800_to_2500_nm": 13}, "ground_state": {"method": "r²SCAN+rVV10", "program": "dft", "energy_above_hull_meV_per_atom": 9, "magnetic_order": "none"}, "notes_on_the_results": {"notes": ["The free electrons' plasma energy is 1.34 eV (1.6 across c and 0.7 along c). The plasmon is given for light polarised across c, where the crystal conducts best. That polarisation's ε₁ first rises through zero at 0.37 eV, but with an ε₂ of 12 that is too damped to count as a plasmon. The lowest zero that is sharp, or has little loss, is the plasmon at 11.36 eV. By axis, the lowest plasmons are: none under 8 eV (a zero at 0.37 eV is too damped) across c and 7.06 eV (a zero at 0.18 eV is too damped) along c.", "Up to 8 eV, the mean ε₂ of the transitions between bands has local peaks of 22 at 1.2 eV, 13 at 2.3 eV and 13 at 4.3 eV. For light polarised across c, the ε₂ of the transitions between bands is already over 1 at 0.3 eV, the lowest energy that is looked at, so no onset is given. A clear window, in which it stays under 1 just above the plasmon, is looked for only where the plasmon lies under 5 eV.", "At 633 nm, depending on the polarisation, it reflects 41% across c and 36% along c, a contrast of 5 points.", "Between 0.5 and 5 eV, a small sphere of it in water absorbs with its most prominent peak at 3.40 eV, where its cross-section for each volume is 28 μm² per μm³ and ε is 1.7 + 8.9i for the polarisation that absorbs most. By 5 eV that cross-section has risen further, to 49. The sphere's plasmon needs ε₁ near −3.5 and a small ε₂.", "From 4.94 eV to 5.90 eV, ε₁ is negative for one polarisation and positive for another, and that is the widest of several such stretches. But to count as hyperbolic it has to be larger in size than ε₂ in both, and no such range is 0.05 eV wide. Within that stretch it comes nearest at 5.52 eV, where ε is −1.2 + 7.5i across c and 1.4 + 9.5i along c."]}, "run_times": {"this_property": ["r²SCAN+rVV10 single point with independent-particle optics (6 atoms, 450 k-points, 115 bands, k·p interpolation between the k-points): 66 s on 4 vCPUs (Intel Xeon)."]}}